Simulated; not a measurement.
{"material": "amorphous Si₇₄Al₁₈Y₈ oxide", "family": "silicate glasses and oxynitrides", "design": {"base": "Si", "second": "Y", "second_percent": 8, "third": "Al", "third_percent": 18, "fourth": null, "fourth_percent": 0, "nitrogen": 0}, "nominal_atomic_percent": {"Al": 6.27, "O": 65.16, "Si": 25.78, "Y": 2.79}, "method": "The learned potential PET-MAD-S 1.6 cooled 6 melts of about 100 atoms (starting temperature 3600 to 4500 K) at 79 to 99 K/ps, with its pressure corrected to DFT's, to 45% of their starting temperature, and then to 300 K in a few ps. r²SCAN+rVV10 then relaxed each glass's atoms and volume at 0 K. Springs kept the hot anions from pairing. So fast a quench leaves more disorder than a real glass has, and the composition may really crystallise or unmix. VASP then calculated the cells in r²SCAN+rVV10 at one k-point, without spin. A cell counts as relaxed if no force is over 0.15 eV/Å. A learned potential proposes how the ions follow a strain or a field, and directions in which it slides are pinned. That can leave one cell's modulus a fifth too high. The moduli are Voigt's averages, an upper bound. Neighbours are counted within 1.32 times the cation's usual distance to its three nearest anions, and their means are over the cations. The mean bond length averages each kind of bond's median. The formation energy is from the elements' crystals and molecules, whose runs had their own cutoff and k-meshes, with no correction. The electrons' responses are plain r²SCAN's. The spectrum is of independent electrons on a finer mesh, with the empty bands raised by HSE06's shift. Tauc's line is fitted where α is 30,000 to 200,000 per cm, and no gap is given where it ends well below the cells' lowest transitions. The index is at 633 nm, from ε∞ in a finite field, with that spectrum's dispersion.", "check_against_measurements": {"summary": "Against measurements on dense films and bulk glasses of oxides and oxynitrides, this method's mean error, and its root-mean-square error in a change, were: density 1% low and 5% (45 cases); Young's modulus 18% low and 21% (29 cases); index 1% high and 3% (34 cases); dielectric constant κ 3% low and 37% (76 cases); Tauc gap 13% low and 23% (31 cases, and 1 with no value). Over amorphous materials of all sorts, they were 1% high and 2% for 50 bond lengths, and 1% high and 13% for 53 coordination numbers. No formation energy or thermal conductivity was compared.", "properties": {"density": {"bar": "met", "least_change_taken_as_resolved": "12%"}, "Young's modulus": {"bar": "missed, with an error in a change of 21% (23% among films), against a bar of 11% and 64% for predicting no change", "least_change_taken_as_resolved": "26%"}, "refractive index": {"bar": "missed, with an error in a change of 4.1% among films, against a bar of 3.5% and 19% for predicting no change", "least_change_taken_as_resolved": "7%"}, "dielectric constant κ": {"bar": "missed, with an error in a change of 37% (45% among films), against a bar of 15% and 90% for predicting no change", "least_change_taken_as_resolved": "57%"}, "Tauc gap": {"bar": "missed, with an error in a change of 23%, against a bar of 9% and 39% for predicting no change", "least_change_taken_as_resolved": "26%"}, "mean bond length": {"bar": "missed, with an error in a change of 2.7% among films, against a bar of 2% and 22% for predicting no change", "least_change_taken_as_resolved": "4%"}, "mean coordination number": {"bar": "missed, with an error in a change of 13% (15% among films), against a bar of 10% and 69% for predicting no change", "least_change_taken_as_resolved": "17%"}}}, "density_g_per_cm3": {"mean": 2.523, "standard_error": 0.03, "cells": 6}, "youngs_modulus_gpa": {"mean": 68.476, "standard_error": 3.103, "cells": 6}, "refractive_index": {"mean": 1.532, "standard_error": 0.005, "cells": 4}, "static_dielectric_constant": {"mean": 5.135, "standard_error": 0.14, "cells": 4}, "tauc_gap_ev": {"mean": 6.61, "standard_error": 0.152, "cells": 4}, "mean_coordination": {"mean": 4.148, "standard_error": 0.016, "cells": 6}, "mean_bond_length_angstrom": {"mean": 1.721, "standard_error": 0.006, "cells": 6}, "formation_energy_ev_per_atom": {"mean": -3.06, "standard_error": 0.012, "cells": 6}, "reuss_lower_bound_on_youngs_modulus_gpa": 57.024, "neighbours": {"Al": {"O": {"number": 4.026, "median_distance_angstrom": 1.752}}, "O": {"Al": {"number": 0.389, "median_distance_angstrom": 1.752}, "Si": {"number": 1.585, "median_distance_angstrom": 1.619}, "Y": {"number": 0.242, "median_distance_angstrom": 2.338}}, "Si": {"O": {"number": 3.994, "median_distance_angstrom": 1.619}}, "Y": {"O": {"number": 5.938, "median_distance_angstrom": 2.338}}}, "spectrum": {"note": "Near and below the gap it includes the defect states that so fast a quench leaves.", "photon_energy_ev": [5.6, 6.1, 6.6, 7.1, 7.6, 8.1, 8.6, 9.1, 9.6], "epsilon_2": [0.0, 0.001, 0.013, 0.059, 0.179, 0.384, 0.65, 0.836, 1.091]}, "notes_on_the_results": {"remarks": ["HSE06's highest filled and lowest empty levels at Γ, which may be a defect's, lie 6.00, 6.29, 6.14, 5.86 eV apart in the cells. It puts the six levels on each side of the gap 1.21 eV further apart, on average, than r²SCAN does.", "Tauc's line is fitted to the cells' mean r²SCAN spectrum of independent electrons, raised by that much, where α is 30,000 to 200,000 cm⁻¹. α first reaches 10,000 cm⁻¹ at 7.05 eV and 100,000 cm⁻¹ at 8.20 eV.", "The cells' own indices are 1.521, 1.527, 1.542, 1.536, and those cells' mean density is 2.560 g/cm³."]}, "run_times": ["melt and quench on the learned potential PET-MAD-S 1.6 (with VASP's single points, to correct its pressure), 6 runs (98 to 103 atoms): 6,265 to 9,932 s each on 4 vCPUs (AMD EPYC).", "r²SCAN+rVV10 relaxation in VASP, 6 runs (98 to 103 atoms): 278 to 774 s each on 16 vCPUs (AMD EPYC, Intel Xeon).", "r²SCAN response to a field in VASP, 4 runs (98 to 103 atoms): 1,264 to 2,246 s each on 16 vCPUs (AMD EPYC).", "r²SCAN+rVV10 force constants in VASP, 4 runs (98 to 103 atoms): 539 to 786 s each on 16 vCPUs (AMD EPYC).", "r²SCAN+rVV10 elastic constants in VASP, 6 runs (98 to 103 atoms): 740 to 5,887 s each on 16 vCPUs (AMD EPYC, Intel Xeon).", "HSE06 levels in VASP, 4 runs (98 to 103 atoms): 130 to 358 s each on 16 vCPUs (AMD EPYC, Intel Xeon).", "r²SCAN optical spectrum in VASP, 4 runs (98 to 103 atoms): 445 to 711 s each on 16 vCPUs (AMD EPYC, Intel Xeon).", "r²SCAN response to a field in VASP (again, by damped steps, as the Born charges had missed their sum rule), 2 runs (98 to 103 atoms): 1,282 to 2,387 s each on 16 vCPUs (AMD EPYC, Intel Xeon)."]}